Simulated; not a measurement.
{"what": "The passage of one Xe atom from the gas through graphene with a six-atom hole (one ring) whose 6 rim atoms are replaced by O.", "series": ["Gases through graphene with a six-atom hole (one ring) whose 6 rim atoms are replaced by O (the gas changes)", "Xe through openings in graphene (the opening changes)"], "method": "Plane-wave PAW DFT in VASP 6.6.1, with Gaussian smearing of 0.05 eV, and a correction of the energy for the cell's dipole. Structures, and every value that names no other method, are from r²SCAN+rVV10 on a shifted 2×2 k-mesh, at its own lattice constant. Structures, paths and vibrations are on quicker settings (450 eV, coarser grids and softer datasets), and the values under energies are single points at 500 eV. At each minimum and top the next lower total moment was tried too. So was the next higher, if the free guest and the empty sheet have that much, if moments were opposed, or if the gap for turning a spin was under 1.2 eV. Where a low-lying state had two or more unpaired electrons on separate atoms, one start with those opposed was tried as well. The values of HSE06+D3(BJ), rev-vdW-DF2, RPBE+D3(0) are single points at those structures, from r²SCAN+rVV10's lowest spin state and any of another total within 0.4 eV, and not their own minima or saddles. D3 is added by the library dftd3, with no three-body term. Each value under energies includes the change that r²SCAN+rVV10 gave on a shifted 4×4 k-mesh. The periodic cell is neutral, with one guest, and the sheet free-standing, with no substrate or field. Spin is collinear, with no spin–orbit coupling. Energies are static, with no zero-point or thermal terms, except where they say so.", "search": "The learned potential PET-MAD-S 1.6 proposed the structures. It relaxed the gas from 36 random places and turns within the sheet, each at a fixed height and within 3.0 Å of the defect's middle, and from ten above it. From 1 of the lowest of those in which the gas and the sheet stayed whole, it pulled the gas out to both sides, which gave 1 whole way through. r²SCAN+rVV10 followed the lowest from end to end, by our own optimiser: each image was relaxed across the path, with a spring to its proposed place, and the saddles of any highest humps were then converged with no spring. A saddle's order was tested only in the gas's own vibrations. Minima were relaxed in r²SCAN+rVV10 with every atom free and the cell fixed. No way was tried on which the gas comes out in pieces or changes atoms with the sheet, and reactions weren't searched for, so a lower route or minimum may exist.", "lab_check": "This kind missed four of its five marks against measurements, in r²SCAN+rVV10, one of them only for want of two rates. The barriers out of bilayer silica's cage for Ar, Kr and Xe are 1% under, 11% over and 22% over those that we infer from release temperatures on Ru (Zhong et al., Adv. Funct. Mater. 29, 1806583), so their rise from Ar to Xe is 57% too steep. Ten wells on graphene are 19% deeper in all than values scaled from graphite's, and neon's twice as deep. Three wells' heights are within 4%. Of twelve measured limits on rates through perfect sheets, ten are met, and for two we have no rate. We found no measured barrier for a known vacancy, boundary or hole, so those are unchecked.", "known_errors": "The search can miss a lower path or minimum. Eight random cases were searched again, harder and from another seed: seven gave the same within 2 meV, and one a top 16% higher. In cells 1.8 times as large, three cases on graphene and h-BN had tops and wells within 7%. The other functionals are at the main one's lattice constant, so part of their spread is strain. In graphene and h-BN, RPBE gains about 0.8 eV for each Å by which the sheet's bonds lengthen in all, which can be most of a low barrier, and rev-vdW-DF2 a third of that. On the chalcogenides that turns the relaxations' noise into up to 0.01 eV, or all of helium's well. ", "definitions": "Energies count from the free, relaxed gas and the empty sheet, unless they say otherwise. The path runs from above the sheet to below it. A height is that of the gas's centre of mass over the sheet's middle plane, as that lies about the opening. A well is a minimum in which the gas is whole, and none of its atoms lies within 1.2 times their covalent radii's sum of one of the sheet's. A minimum that fails that test counts as bonded, but for a noble gas's. The energy that is simply called the well's is that of the lowest before the path's first hump, or where the faces are alike, of any deeper one after its last, whose mirror image would come first. One within the opening is any between the first and last humps, and can lie outside the sheet. The contacts are the shortest, and the tightest for the atoms' covalent radii, and needn't be whole shells. An element's widening is the mean move, away from the gas and within the sheet's plane, of its atom that is nearest to the gas and any up to 0.3 Å further.", "empty_sheet": {"cell": "C60O6", "lattice_constant_A": 2.456, "faces_are_alike": true, "widest_straight_channel_radius_to_the_nuclei_A": 2.82, "buckling_A": 0.0, "cell_moment_muB": 0, "about": "It was relaxed from the lowest form that an earlier search, in our DFT code, had found from starts near the plain cut. One whose atoms have hopped to other sites could be lower.", "largest_move_as_the_opening_relaxed_A": 0.04}, "free_gas": {"moment_muB": 0}, "energies": {"top_over_the_free_gas_eV": {"r²SCAN+rVV10": 1.44, "HSE06+D3(BJ)": 1.35, "rev-vdW-DF2": 1.49, "RPBE+D3(0)": 1.86}, "well_over_the_free_gas_eV": {"r²SCAN+rVV10": -0.181, "HSE06+D3(BJ)": -0.209, "rev-vdW-DF2": -0.172, "RPBE+D3(0)": -0.148}, "top_over_the_well_eV": {"r²SCAN+rVV10": 1.62, "HSE06+D3(BJ)": 1.55, "rev-vdW-DF2": 1.67, "RPBE+D3(0)": 2.01}}, "agreement": {"top_over_the_free_gas": "The 4 functionals span 0.51 eV (35% of r²SCAN+rVV10's value), and agree on the sign.", "well_over_the_free_gas": "The 4 functionals span 0.061 eV (34% of r²SCAN+rVV10's value), and agree on the sign.", "note": "At the top the sheet's bonds are 0.30 Å shorter in all than when it is empty. By a fit across our cases, that alone raises RPBE+D3(0)'s value by about 0.2 eV, as the sheet isn't at its own lattice constant, so the spread here isn't that of the fully relaxed methods."}, "the_gas's_vibrations_per_cm": {"about": "Harmonic, with the sheet held still, and negative where imaginary. Those under about 100 are within the noise.", "at_the_top": [139, 140], "along_the_path": -68}, "what_zero_point_energy_would_add_to_the_top_eV": 0.017, "rates": {"about": "Passages a second through one opening, from the gas at 1 bar, by harmonic transition-state theory with no tunnelling: the prefactor times exp(−top/kT). The prefactor has the ideal gas's free energy, and its vibrations and zero-point energy, free and at the top, with the sheet held still and soft or imaginary modes taken as at least 50 cm⁻¹. It counts one saddle, however many alike there are, and assumes that the opening is empty, so it's rough, by a factor of ten or more. A method whose rate would exceed that at which the gas arrives at the channel is left out.", "at_25_C": {"the_gas's_entropy_J_per_mol_K": 170, "log10_of_arrivals_per_s": 8.5, "log10_of_the_prefactor_per_s": 5.3, "log10_of_the_rate_per_s": {"r²SCAN+rVV10": -19.0, "HSE06+D3(BJ)": -17.5, "rev-vdW-DF2": -19.8, "RPBE+D3(0)": -26.1}, "spread_in_decades": 8.6}, "at_400_C": {"the_gas's_entropy_J_per_mol_K": 187, "log10_of_arrivals_per_s": 8.3, "log10_of_the_prefactor_per_s": 5.5, "log10_of_the_rate_per_s": {"r²SCAN+rVV10": -5.2, "HSE06+D3(BJ)": -4.6, "rev-vdW-DF2": -5.6, "RPBE+D3(0)": -8.4}, "spread_in_decades": 3.8}}, "well_before_the_top": {"height_A": 2.46, "from_the_axis_A": 0.03, "closest_contacts_A": ["Xe to O 3.73", "Xe to O 3.74", "Xe to O 3.74", "Xe to O 3.76", "Xe to O 3.76", "Xe to O 3.77"], "bader_charge_e": 0.02, "largest_move_of_a_sheet_atom_A": 0.01, "cell_moment_muB": 0}, "top_of_the_path": {"height_A": 0.0, "from_the_axis_A": 0.0, "closest_contacts_A": ["Xe to O 2.88", "Xe to O 2.88", "Xe to O 2.88", "Xe to O 2.88", "Xe to O 2.88", "Xe to O 2.88"], "bader_charge_e": 0.07, "widening_A": {"O": 0.05}, "largest_move_of_a_sheet_atom_A": 0.05, "cell_moment_muB": 0, "energy_of_deforming_the_sheet_alone_eV": 0.13}, "path": {"about": "In r²SCAN+rVV10 on the quicker settings and the coarser mesh, with the smearing's entropy. Here energies count from the first image, in which the gas is already near the sheet, at about -0.15 eV from the free gas. The images include the saddles that were climbed. The others are only roughly relaxed, on springs, and can lie a few per cent over those. Of two humps that mirror each other only one was climbed.", "images_height_A": [3.0, 2.45, 1.91, 1.36, 0.81, 0.0, -0.81, -1.36, -1.91, -2.45, -3.0], "images_eV": [0.0, -0.03, 0.05, 0.36, 0.93, 1.6, 0.93, 0.36, 0.05, -0.03, 0.0], "saddles": [{"height_A": 0.0, "eV": 1.6}]}, "structures": {"about": "Cartesian positions in Å, from r²SCAN+rVV10, of the guest and then of 24 of the sheet's atoms about its way.", "cell": [[14.737, 0.0, 0.0], [-7.368, 12.762, 0.0], [0.0, 0.0, 14.0]], "empty": ["C -1.21 3.51 0.00", "O 0.00 2.82 0.00", "C 2.43 -2.81 0.00", "C 3.66 -3.53 0.00", "O 2.45 -1.41 0.00", "O 2.45 1.41 0.00", "C 3.65 0.70 0.00", "C 1.21 3.51 0.00", "C 2.43 2.81 0.00", "C 1.23 4.94 0.00", "C 3.65 -0.70 0.00", "C 3.66 3.53 0.00", "C -3.66 -3.53 0.00", "C -3.65 0.70 0.00", "C -1.23 -4.94 0.00", "C -2.43 -2.81 0.00", "C -1.21 -3.51 0.00", "C -3.65 -0.70 0.00", "O -2.45 -1.41 0.00", "O -2.45 1.41 0.00", "C -3.66 3.53 0.00", "C -2.43 2.81 0.00", "O 0.00 -2.82 0.00", "C 1.21 -3.51 0.00"], "well_before_the_top": ["Xe 0.00 0.03 2.45", "C -1.21 3.51 -0.01", "O 0.00 2.82 -0.01", "C 2.43 -2.81 0.00", "C 3.66 -3.53 0.00", "O 2.45 -1.41 -0.01", "O 2.45 1.41 -0.01", "C 3.65 0.70 0.00", "C 1.21 3.51 -0.01", "C 2.43 2.81 -0.01", "C 1.23 4.94 0.00", "C 3.65 -0.70 0.00", "C 3.66 3.53 0.00", "C -3.66 -3.53 0.00", "C -3.65 0.70 0.00", "C -1.23 -4.94 0.00", "C -2.43 -2.81 0.00", "C -1.21 -3.51 0.00", "C -3.65 -0.70 0.00", "O -2.45 -1.41 0.00", "O -2.45 1.41 -0.01", "C -3.66 3.53 0.00", "C -2.43 2.81 0.00", "O 0.00 -2.82 0.00", "C 1.21 -3.51 0.00"], "top_of_the_path": ["Xe 0.00 0.00 0.00", "C -1.22 3.53 0.00", "O 0.00 2.88 0.00", "C 2.45 -2.82 0.00", "C 3.67 -3.54 0.00", "O 2.49 -1.44 0.01", "O 2.49 1.44 0.00", "C 3.67 0.71 0.00", "C 1.22 3.53 0.00", "C 2.45 2.82 0.00", "C 1.24 4.95 0.00", "C 3.67 -0.71 0.00", "C 3.67 3.54 0.00", "C -3.67 -3.54 0.00", "C -3.67 0.71 0.00", "C -1.24 -4.95 0.00", "C -2.45 -2.82 0.00", "C -1.22 -3.53 0.00", "C -3.67 -0.71 0.00", "O -2.49 -1.44 0.00", "O -2.49 1.44 0.00", "C -3.67 3.54 0.00", "C -2.45 2.82 0.00", "O 0.00 -2.88 0.00", "C 1.22 -3.53 0.00"]}, "run_times": ["r²SCAN+rVV10 relaxations of the perfect sheet's unit in VASP, at eight lattice constants (2 atoms): 292 s on 8 vCPUs (AMD EPYC).", "r²SCAN+rVV10 relaxation in VASP, with any trials of other spin states, 5 runs (66 to 67 atoms): 427 to 2,086 s each on 16 vCPUs (AMD EPYC).", "a search for resting places and paths, by the learned potential PET-MAD-S 1.6 (67 atoms): 192 s on 8 vCPUs (AMD EPYC).", "r²SCAN+rVV10 relaxation of one image across its path, in VASP, 12 runs (67 atoms): 238 to 578 s each on 16 vCPUs (AMD EPYC, Intel Xeon).", "r²SCAN+rVV10 search for a saddle in VASP, with the guest's vibrations and any trials of other spin states there (67 atoms): 1,540 s on 16 vCPUs (AMD EPYC).", "single points in VASP, with any trials of other spin states, by r²SCAN+rVV10, rev-vdW-DF2, RPBE+D3(0), 3 runs (66 to 67 atoms): 2,313 to 2,959 s each on 16 vCPUs (AMD EPYC).", "single points in VASP, with any trials of other spin states, by r²SCAN+rVV10, HSE06+D3(BJ), 3 runs (66 to 67 atoms): 1,368 to 1,831 s each on 32 vCPUs (AMD EPYC).", "single points in VASP, with any trials of other spin states, by r²SCAN+rVV10 (66 atoms): 424 s on 16 vCPUs (Intel Xeon).", "single points in VASP, with any trials of other spin states, by r²SCAN+rVV10, rev-vdW-DF2, RPBE+D3(0) (1 atoms): 174 s on 8 vCPUs (AMD EPYC).", "single points in VASP, with any trials of other spin states, by r²SCAN+rVV10, HSE06+D3(BJ) (1 atoms): 135 s on 8 vCPUs (AMD EPYC).", "single points in VASP, with any trials of other spin states, by r²SCAN+rVV10 (1 atoms): 55 s on 8 vCPUs (AMD EPYC)."]}